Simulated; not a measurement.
{"formula": "CaMg2BiAs", "space_group": "P3m1", "property": "lattice thermal conductivity", "of": {"temperature_K": 300}, "method": {"name": "the phonons' Boltzmann equation with three-phonon, four-phonon and isotope scattering, and wave-like tunnelling between branches, on forces from r²SCAN+rVV10", "program": "The DFT code, phono3py 4.13 and FourPhonon 1.3, with our own scripts for the force constants", "known_error": "In our test of r²SCAN near 300 K on 44 crystals that are bonded in three dimensions, it lay typically 13% above single crystals' measured values and 50% above polycrystals', and one in ten was off by a factor of 2."}, "notes": ["Bi and As are ordered here on sites with like surroundings, over which a real sample may mix them at random. The conductivity is the ordered model's. Scattering by disorder is left out, so the disordered alloy's may be several times lower, above all where it mixes unlike masses.", "The conductivity is a mean over directions, for the perfect lattice as it is at 0 K, whether or not that survives to this temperature.", "The force constants were fitted to the forces in 166 randomly displaced supercells, with Born charges found by perturbation theory with r²SCAN.", "The strongest bonds set the cubic forces' share, which says little of a loosely held atom.", "The carriers' medians are weighted by the heat that each mode carries, and that of the free path needn't be the product of the other two. These medians follow whichever modes still carry the heat, so more scattering can raise them.", "Branches are counted from the lowest at each wavevector.", "The phonons' mesh has 2,601 wavevectors, and a listed mode's share of the heat is that of all its equivalent wavevectors together. The modes nearest Γ also stand for the longer waves that the mesh misses, so their shares, and those of the lowest frequencies, depend on the mesh.", "Tunnelling between branches is in the conductivity, and is left out of the shares of the heat and of the medians.", "An element's sites are numbered in the order in which the structure lists them.", "Wavevectors q are in the reciprocal axes of the conventional cell.", "The vibrations are calculated without spin–orbit coupling, which can shift them with such heavy atoms.", "The remaining notes are on the crystal's structure and ground state.", "The ground state's two gaps alone don't show whether spin–orbit coupling has inverted the bands.", "Without spin–orbit coupling, the gap in r²SCAN+rVV10 of a compound of Pb, Bi or Po can be far wider than the real one, as it is in PbTe and Bi₂Te₃.", "With spin–orbit coupling a gap in r²SCAN+rVV10 is usually too narrow, unless the bands are inverted, so it needn't be nearer the real one than the gap without."], "values": {"conductivity_W_per_m_K": 3.6, "conductivity_by_axis_W_per_m_K": {"a": 3.7, "b": 3.7, "c": 3.3}, "isotopically_pure_conductivity_W_per_m_K": 3.6, "conductivity_in_100_nm_grains_W_per_m_K": 2.2, "conductivity_by_axis_within_one_100_nm_grain_W_per_m_K": {"a": 2.5, "b": 2.5, "c": 1.7}, "frequency_below_which_heat_is_carried_in_100_nm_grains_cm-1": {"50%": 52, "90%": 127}, "percent_of_heat_by_the_lowest_three_branches_in_100_nm_grains": 70, "lattice_thermal_diffusivity_mm2_per_s": 2.4, "isochoric_heat_capacity_MJ_per_m3_K": 1.48, "heat_carriers": {"median_free_path_nm": 47, "median_speed_km_per_s": 2.1, "median_lifetime_ps": 23, "percent_of_heat_capacity_that_carries_half_the_heat": 0.99}, "frequency_below_which_heat_is_carried_cm-1": {"50%": 41, "90%": 116}, "percent_of_heat_by_frequency_cm-1": {"0 to 20": 10, "20 to 40": 39, "40 to 60": 27, "60 to 80": 6, "80 to 100": 4, "100 to 120": 6, "120 to 140": 4, "over 140": 5}, "percent_of_heat_by_branch": {"1": 30, "2": 22, "3": 28, "4": 5, "5": 6, "6": 3, "7 to 15": 5}, "modes_that_carry_the_most_heat": [{"branch": 3, "at": "q = (1/17, 0, 0)", "equivalent_wavevectors": 6, "frequency_cm-1": 21, "speed_km_per_s": 4.2, "lifetime_ps": 80, "percent_of_heat": 5.2}, {"branch": 3, "at": "q = (0, 0, 1/9)", "equivalent_wavevectors": 2, "frequency_cm-1": 20, "speed_km_per_s": 4.0, "lifetime_ps": 210, "percent_of_heat": 4.7}, {"branch": 3, "at": "q = (0, 1/17, 1/9)", "equivalent_wavevectors": 6, "frequency_cm-1": 30, "speed_km_per_s": 4.0, "lifetime_ps": 55, "percent_of_heat": 2.9}, {"branch": 1, "at": "q = (1/17, 0, 1/9)", "equivalent_wavevectors": 6, "frequency_cm-1": 18, "speed_km_per_s": 2.4, "lifetime_ps": 110, "percent_of_heat": 2.1}, {"branch": 2, "at": "q = (1/17, 0, 1/9)", "equivalent_wavevectors": 6, "frequency_cm-1": 18, "speed_km_per_s": 2.4, "lifetime_ps": 110, "percent_of_heat": 2.1}, {"branch": 1, "at": "q = (1/17, 1/17, 2/9)", "equivalent_wavevectors": 12, "frequency_cm-1": 31, "speed_km_per_s": 2.1, "lifetime_ps": 96, "percent_of_heat": 1.9}, {"branch": 1, "at": "q = (0, 1/17, 1/9)", "equivalent_wavevectors": 6, "frequency_cm-1": 18, "speed_km_per_s": 2.4, "lifetime_ps": 100, "percent_of_heat": 1.9}, {"branch": 3, "at": "q = (1/17, 1/17, 0)", "equivalent_wavevectors": 6, "frequency_cm-1": 36, "speed_km_per_s": 3.8, "lifetime_ps": 42, "percent_of_heat": 1.7}], "heat_capacity_weighted_anharmonic_linewidth_percent_of_frequency": 1.6, "cubic_forces_at_classical_thermal_displacements_percent_of_harmonic": 20, "four_phonon_percent_of_heat_carrying_phonons_scattering": 7, "tunnelling_percent_of_conductivity": 2}, "structure": {"cell": {"a": 4.535, "c": 7.38}, "sites": [["Ca", "1a", 0, 0, 0], ["Mg", "1b", "1/3", "2/3", 0.3395], ["Mg", "1c", "2/3", "1/3", 0.5992], ["Bi", "1b", "1/3", "2/3", 0.7441], ["As", "1c", "2/3", "1/3", 0.2346]], "relaxed_in": "r²SCAN+rVV10", "starting_structure": "a calculated one from the Open Quantum Materials Database"}, "ground_state": {"method": "r²SCAN+rVV10", "program": "dft", "energy_above_hull_meV_per_atom": 38, "magnetic_order": "none"}, "notes_on_the_results": {"notes": ["The conductivity would be 7% higher without four-phonon scattering, and unchanged in the relaxation-time approximation.", "Our own correction for the longest sound waves, which phono3py's mesh samples poorly, gives 10% of the conductivity.", "The grains' walls are taken to scatter every phonon. The conductivity in grains includes 0.07 W/(m K) of tunnelling, which was calculated again with the walls' scattering added to the modes' widths. The values by axis within one grain include tunnelling.", "By the fitted force constants, the lowest optical mode at Γ is 85 cm⁻¹, moving the atoms mostly perpendicular to c, with 52% of its kinetic energy on As, 34% on Bi and 12% on Mg (11% on Mg1); and the lowest mode of the waves that double the cell, at A, is 46 cm⁻¹, moving the atoms mostly perpendicular to c, with 87% of its kinetic energy on Bi. A mode can be low because its atoms are heavy, so these shares needn't show which atom is held most loosely.", "A separate calculation of its harmonic spectrum, by frozen waves, found no imaginary mode at its own wavevectors."]}, "run_times": {"this_property": ["Drawing of randomly displaced supercells: 1 s on 4 vCPUs (AMD EPYC).", "r²SCAN+rVV10 single point, 100 runs: from 6 s (25 atoms, 12 k-points) to 21 s (30 atoms, 3×3×3 k-mesh) on 16 vCPUs (AMD EPYC), summing to 16 min.", "r²SCAN+rVV10 single point, 70 runs: from 12 s (20 atoms, 2×2×2 k-mesh) to 20 s (20 atoms, 16 k-points) on 4 vCPUs (AMD EPYC), summing to 19 min.", "r²SCAN DFPT permittivity and Born charges with their ground state (5 atoms, 240 k-points, 648-point k-mesh for the density and further k-points of its own for the field's response): 22 s on 16 vCPUs (AMD EPYC).", "phono3py and FourPhonon, phonon Boltzmann transport with three-phonon scattering and randomly sampled four-phonon processes, after a fit of force constants to given forces (5 atoms, 2,601 three-phonon q-points): 3.1 min on 16 vCPUs (AMD EPYC).", "Together these used 6.5 vCPU-hours."]}}